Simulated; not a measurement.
{"formula": "CsCeAuS3", "space_group": "P2_1/m", "property": "Bader charges", "method": {"name": "r²SCAN+rVV10, with Bader's analysis of the density", "program": "our DFT code", "known_error": "In our tests on over 100 crystals, our DFT code's and VASP's mean charges of an element differed by 0.01 e in the median, and by about 0.3 e at most, in perchlorates, where our DFT code's match a calculation with all the electrons."}, "notes": ["Sites are numbered by element in the order of the structure's list, and are given only where an element's atoms differ by 0.05 e or more.", "A Bader charge is not an oxidation state: in a salt it's usually smaller, and in an alloy it also counts how the atoms share the space.", "Our own script averages the atoms' charges, and gives any maximum of the density on a bond between two like atoms of a non-metal or metalloid to those atoms.", "The values leave out spin–orbit coupling.", "The remaining notes are on the crystal's structure and ground state.", "r²SCAN leaves the 4f electron of trivalent Ce at the Fermi level, which can make an insulator a metal. A partly filled 4f shell has several states in r²SCAN, and a calculation can end in one that is up to 0.1 eV per atom above the lowest.", "With spin–orbit coupling a gap in r²SCAN+rVV10 is usually too narrow, so it needn't be nearer the real one than the gap without."], "caution": "The crystal's structure or ground state is in some doubt; see the notes after the results.", "values": {"mean_charges_e": {"Cs": 0.82, "Ce": 1.94, "Au": 0.06, "S": -0.94}, "charges_of_unlike_sites_e": {"S1": -0.93, "S2": -1.11, "S3": -0.78}, "mean_basin_volumes_Å3": {"Cs": 37.2, "Au": 22.4, "Ce": 18.4, "S": 30.5}}, "structure": {"cell": {"a": 9.052, "b": 4.139, "c": 9.901, "beta": 111.98}, "sites": [["Cs", "2e", 0.2372, 0.25, 0.264], ["Au", "2e", 0.0316, 0.25, 0.6074], ["Ce", "2e", 0.6855, 0.25, 0.161], ["S", "2e", 0.1264, 0.25, 0.8672], ["S", "2e", 0.5272, 0.25, 0.8617], ["S", "2e", 0.7577, 0.25, 0.4431]], "relaxed_in": "r²SCAN+rVV10", "starting_structure": "a guess, made by putting other elements into a known structure and scaling its cell"}, "ground_state": {"method": "r²SCAN+rVV10", "program": "our DFT code", "energy_above_hull_meV_per_atom": 71, "magnetic_order": "none"}, "notes_on_the_results": {"notes": ["The remaining notes are on the crystal's structure and ground state.", "The crystal's relaxation moved far from the starting structure.", "The crystal lies 71 meV per atom above another structure of this formula, one from Alexandria in space group Cmcm.", "At its size, the gap in r²SCAN+rVV10 is typically 20 to 40% too narrow, by our tests, and can be under half the real one.", "Its Ce comes out tetravalent, with no moment, which is doubtful in a compound without N, O, F or Cl: in our tests Ce was trivalent in all 30 such compounds that had a gap and a measured structure, though most of their formulas ask for that. So the real crystal, if it exists, may have moments on Ce, and then a narrower gap or none, whatever the method's usual error."]}, "run_times": {"this_property": ["Our DFT code, r²SCAN+rVV10 single point with Bader charges (12 atoms, 120 k-points): 21 s on 16 vCPUs (AMD EPYC)."]}}